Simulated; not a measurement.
{"formula": "Ti9InAl2", "space_group": "P4/mmm", "property": "orbital make-up of the electronic states", "method": {"name": "r²SCAN, with Löwdin's projections of the states", "program": "our DFT code", "known_error": "In our tests on 61 crystals, our DFT code and VASP agreed within 0.05 eV on a centre and 1 point on a share nine times in ten, but another choice of orbitals often changes a share by 10 to 60% of itself, and typically moves a centre by 0.1 eV, or by 0.3 for an early metal's d and 0.7 for a metal's p."}, "notes": ["Our DFT code projects the states on free atoms' orbitals, made orthogonal by Löwdin's method, and our own script averages over energy, so counts and shares are approximate.", "A shell's centre is the mean energy of the middle 80% of its filled states, over all its element's atoms, and its marks are the means around their 10% and 90% points. Its count includes its share of the bonds, so a formally empty shell has one too.", "Energies are from the Fermi level, and states are counted down to −17 eV. A shell may have gaps between its marks, so its centre is a mean and needn't be a level. Weight in a distant band can pull a mark far out, and the centre too.", "Densities of states are of both spins, and are converged to about 5%, except beside narrow peaks and in dips. Those at the Fermi level are averaged over about 0.1 eV, so beside a steep edge they take in its tail.", "The rest of the states lies in shells that aren't named, such as most elements' outer s, or in no orbital, as between the atoms. Most metals' empty p shells aren't projected on, so their neighbours' counts and shares take in part of that weight.", "These states are calculated without spin–orbit coupling, which would split In 5p.", "The remaining notes are on the crystal's structure and ground state.", "r²SCAN can give a metal moments that are too large, or that the real one lacks, and can choose the wrong order."], "caution": "The crystal's structure or ground state is in some doubt; see the notes after the results.", "structure": {"cell": {"a": 4.1, "c": 12.221}, "sites": [["Ti", "1a", 0, 0, 0], ["Ti", "2e", 0, 0.5, 0.5], ["Ti", "2g", 0, 0, 0.3366], ["Ti", "4i", 0, 0.5, 0.1749], ["In", "1c", 0.5, 0.5, 0], ["Al", "2h", 0.5, 0.5, 0.336]], "relaxed_in": "r²SCAN", "starting_structure": "a calculated one from the Alexandria database"}, "values": {"filled_shells": {"Ti 3d": {"electrons_per_atom": 2.9, "centre_eV": -1.26, "lower_mark_eV": -3.1, "upper_mark_eV": -0.3}, "In 5s": {"electrons_per_atom": 1.2, "centre_eV": -6.51, "lower_mark_eV": -7.8, "upper_mark_eV": -3.9}, "In 5p": {"electrons_per_atom": 2.7, "centre_eV": -2.6, "lower_mark_eV": -4.7, "upper_mark_eV": -1.3}, "Al 3p": {"electrons_per_atom": 2.6, "centre_eV": -2.49, "lower_mark_eV": -4.4, "upper_mark_eV": -1.2}}, "states_at_the_fermi_level_per_eV_per_atom": 0.91, "mean_states_per_eV_per_atom_in_ranges_from_the_fermi_level": {"−1.5 to 0 eV": 1.01, "−0.3 to 0 eV": 1.01, "0 to 0.3 eV": 0.95, "0 to 1.5 eV": 0.96}, "shares_at_the_fermi_level_percent": {"Ti 3d": 86, "Al 3p": 3, "In 5p": 2, "the rest": 10}, "states_at_the_fermi_level_per_eV_per_atom_of_its_element": {"Ti 3d": 1.04, "In 5s": 0.008, "In 5p": 0.18, "Al 3p": 0.16}}, "ground_state": {"method": "r²SCAN", "program": "our DFT code", "energy_above_hull_meV_per_atom": 29, "magnetic_order": "antiferromagnetic", "kind_of_order_is_decided_in_this_method": false}, "notes_on_the_results": {"notes": ["Within 1.5 eV of the Fermi level the density of states, per eV and atom and averaged over about 0.1 eV, is highest (1.89) at the lower end of that range. Within 1.5 eV of the Fermi level it is lowest (0.34) at +1.15 eV.", "The remaining notes are on the crystal's structure and ground state.", "The magnetic order is undecided, since the lowest states are too close to rank with confidence."]}, "run_times": {"this_property": ["Our DFT code, r²SCAN single point with density of states (12 atoms, 243 k-points, 1,536-point k-mesh for the density of states, spin-polarised): 1.8 min on 16 vCPUs (Intel Xeon)."]}}